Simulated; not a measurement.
{"formula": "MnAl2O4", "space_group": "Fd-3m", "property": "electric field gradients and quadrupole couplings", "method": {"name": "r²SCAN+U (U = 1.7 eV on Mn)", "program": "dft", "known_error": "In our tests on 74 crystals, none a known magnet or with a U, 83 quadrupole couplings lay typically 10% from the measured ones, but small ones can be far off, and in four salts with nearly degenerate d orbitals Fe's Mössbauer splittings were mostly 1.6 to 3 times too large."}, "notes": ["The gradients are for atoms at rest. Vzz is the tensor's principal value of largest size. A coupling is the size of eQVzz/h, for the isotope's tabulated quadrupole moment Q (Stone, IAEA, INDC(NDS)-0833, 2021).", "The gradients are those of the magnetic state, whose order, uneven filling of the orbitals or slight distortion can give a site a gradient or an asymmetry that the structure's symmetry forbids. Where it makes a site's atoms differ, the largest is given. An NQR line leaves out the hyperfine field of that order, which would split it.", "The remaining notes are on the crystal's structure and ground state.", "In our tests on oxides of divalent Mn or Ni, the gap in r²SCAN with a U was mostly too narrow, by up to 1.8 eV.", "r²SCAN+U can choose the wrong magnetic order, or give one to a crystal that really has none."], "structure": {"origin_choice": 2, "cell": {"a": 8.209}, "sites": [["Mn", "8a", 0.125, 0.125, 0.125], ["Al", "16d", 0.5, 0.5, 0.5], ["O", "32e", 0.2665, 0.2665, 0.2665]], "relaxed_in": "r²SCAN+U (U = 1.7 eV on Mn)", "starting_structure": "a calculated one from the Materials Project"}, "values": {"sites": {"Mn": {"Vzz_1e21_V_per_m2": 0.0}, "Al": {"Vzz_1e21_V_per_m2": -1.19, "asymmetry": 0.0, "Vzz_axis": "along ⟨111⟩", "isotope": "27Al", "quadrupole_coupling_size_MHz": 4.23, "highest_NQR_line_MHz": 1.27}, "O": {"Vzz_1e21_V_per_m2": -1.12, "asymmetry": 0.0, "isotope": "17O", "quadrupole_coupling_size_MHz": 0.691, "highest_NQR_line_MHz": 0.207}}}, "ground_state": {"method": "r²SCAN+U", "program": "dft", "energy_above_hull_meV_per_atom": 0, "magnetic_order": "antiferromagnetic"}, "notes_on_the_results": {"notes": ["By Löwdin's projections, Al's p orbital along the axis of Vzz holds 0.42 electrons, and the two across it 0.43 each on average. These counts move charge from anions to cations, so they compare only between sites with like neighbours, and to about 0.03 electron. So small an imbalance says little about the gradient."]}, "run_times": {"this_property": ["r²SCAN+U single point with electric field gradients (14 atoms, 7×7×7 k-mesh, spin-polarised): 11 s on 4 vCPUs (AMD EPYC).", "r²SCAN+U single point (14 atoms, 7×7×7 k-mesh, spin-polarised): 12 s on 4 vCPUs (AMD EPYC).", "Together these used 92 vCPU-seconds."]}}